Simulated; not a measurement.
{"formula": "Tb2Ti2O5S2", "space_group": "I4/mmm", "property": "point defect", "of": {"defect": "Tb on Ti's site"}, "method": {"name": "HSE06 supercell at one k-point, with the atoms held where r²SCAN left them after a search in PBEsol, and corrected for its size, with the 4f electrons of Tb held in the core, as many as Tb³⁺ has", "program": "VASP 6.6.1, with our DFT code for the band gap and the permittivities, and pydefect 0.10.1 for the correction", "known_error": "This sort of defect wasn't checked systematically, but donors' levels deeper than 0.1 eV were 0.3 eV from measured ones on average, and anion vacancies' 0.5 eV; any level at which the 4f shell of Tb gains or loses an electron is missing, and so is any charge that needs one."}, "notes": ["Charges from +1 to −1 were calculated, in a supercell of 99 atoms whose images lie 11.3 Å apart. There, at one mean-value k-point, away from Γ, VASP relaxed ten defect structures with PBEsol, and then, with r²SCAN, the best at each charge that the defect held. A relaxation stops, often at its first step in the second functional, once it is predicted to gain under 4 meV more in the first or 8 meV in the second, and that gain is counted. One that runs out of steps may have up to 50 meV left. The size correction (after Kumagai and Oba) uses a static permittivity of 24 to 42 by axis.", "A real Tb ion may take a hole itself, and turn tetravalent, so a state or level that has holes on other atoms may not be real.", "Only the nearest neighbours are listed, so longer bonds may be left out.", "A shallow level's depth isn't the hybrid's own, since the model takes its mass and permittivity from the study in r²SCAN.", "The remaining notes are on the crystal's structure and ground state.", "Tb is calculated as trivalent, with its 4f electrons held in the core, so their moment and levels are left out. Its PAW file is pslibrary's, regenerated with an added f projector that was set by agreement with VASP.", "Tb's filled 4f level can really lie above the anions' bands, and narrow the gap greatly."], "caution": "Some of these results are doubtful; see the notes after them.", "structure": {"cell": {"a": 3.778, "c": 22.951}, "sites": [["Tb", "4e", 0, 0, 0.3339], ["Ti", "4e", 0, 0, 0.0783], ["O", "2a", 0, 0, 0], ["O", "8g", 0, 0.5, 0.099], ["S", "4e", 0, 0, 0.2046]], "relaxed_in": "r²SCAN", "starting_structure": "a measured one from the Crystallography Open Database"}, "values": {"host_band_gap_eV": 1.89, "stable_charges": [0, -1], "transition_levels": [{"charges": "0/-1", "above_valence_band_eV": 0.0, "below_conduction_band_eV": 1.89, "kind": "shallow acceptor"}]}, "ground_state": {"method": "r²SCAN", "program": "our DFT code", "energy_above_hull_meV_per_atom": 0, "magnetic_order_without_4f_moments": "none"}, "notes_on_the_results": {"notes": ["VASP then ran HSE06 on two of the defect's structures and on the perfect cell, with the atoms held. Those are the states that were stable in r²SCAN or might become so, and the hybrid hasn't tested any other charge. The valence-band top is the perfect cell's highest level, moved by r²SCAN's step from its k-point to the true top, and the gap of 1.9 eV is HSE06's by our DFT code. The 4f electrons of Tb are held in the core, so any band edge, level or trapping that they would bring is left out.", "As the Fermi level rises through the gap, the defect's charge goes from 0 to −1. (0/−1) is shallow: no deeper state of its hole was found, and a hydrogen-like model with a calculated band mass of 0.8 free-electron masses binds it by under 0.01 eV. No positive state was found to be stable in the gap.", "Counting from the valence-band top, the study from r²SCAN's energies, in the same gap, has (0/−1) shallow, under 0.01 eV from the valence-band top by a hydrogen-like model.", "At a charge of −1, it has 5 O at 2.03 to 2.17 Å, where Ti had 5 O at 1.80 to 1.95 Å.", "In HSE06 some of the charge is in a band at a charge of 0, so that state is left out.", "These further numbers aren't settled. A state at a charge of 0 isn't counted, since some of the charge is in a band. If it is counted, then by HSE06's own states, at 0 and −1, (0/−1) lies 0.12 eV above the valence-band top. The energy of so spread a hole depends on the cell. At its one k-point, the perfect crystal's highest filled level lies 0.13 eV below the valence-band top, and the hole gains up to 0.09 eV by exchange with itself.", "The remaining notes are on the crystal's structure and ground state.", "At its size, the gap in r²SCAN is typically 20 to 40% too narrow, by our tests, and can be under half the real one."]}, "run_times": {"this_property": ["Our DFT code, r²SCAN single point (11 atoms, 72 k-points): 11 s on 4 vCPUs (AMD EPYC).", "Our DFT code, HSE06 single point with band energies (11 atoms, 147 k-points, bands at 1 k-point): 84 s on 16 vCPUs (AMD EPYC).", "Our DFT code, r²SCAN single point with band energies (11 atoms, 144 k-points, bands at 4 k-points): 11 s on 4 vCPUs (AMD EPYC).", "Our DFT code, r²SCAN DFPT Γ-point phonons, permittivity and Born charges with their ground state (11 atoms, 128 k-points, 512-point k-mesh for the field's response in a reduced basis, 1,536-point k-mesh for the sum of the electric susceptibility): 8.1 min on 16 vCPUs (AMD EPYC).", "pydefect, finite-size charge corrections, 13 runs: 2 to 3 s each on 4 vCPUs (AMD EPYC), summing to 34 s.", "Its runs, timed or not, include those on the perfect crystal, and the semilocal search for the defect's structures."]}}